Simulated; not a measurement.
{"formula": "Ti2IrPd", "space_group": "P4/mmm", "property": "orbital make-up of the electronic states", "method": {"name": "r²SCAN, with Löwdin's projections of the states", "program": "our DFT code", "known_error": "In our tests on 61 crystals, our DFT code and VASP agreed within 0.05 eV on a centre and 1 point on a share nine times in ten, but another choice of orbitals often changes a share by 10 to 60% of itself, and typically moves a centre by 0.1 eV, or by 0.3 for an early metal's d and 0.7 for a metal's p."}, "notes": ["Our DFT code projects the states on free atoms' orbitals, made orthogonal by Löwdin's method, and our own script averages over energy, so counts and shares are approximate.", "A shell's centre is the mean energy of the middle 80% of its filled states, over all its element's atoms, and its marks are the means around their 10% and 90% points. Its count includes its share of the bonds, so a formally empty shell has one too.", "Energies are from the Fermi level, and states are counted down to −12 eV, or −17 for Ti 3d. A shell may have gaps between its marks, so its centre is a mean and needn't be a level. Weight in a distant band can pull a mark far out, and the centre too.", "Densities of states are of both spins, and are converged to about 5%, except beside narrow peaks and in dips. Those at the Fermi level are averaged over about 0.1 eV, so beside a steep edge they take in its tail.", "The rest of the states lies in shells that aren't named, such as most elements' outer s, or in no orbital, as between the atoms. Most metals' empty p shells aren't projected on, so their neighbours' counts and shares take in part of that weight.", "These states are calculated without spin–orbit coupling, which would split Ir 5d."], "caution": "The crystal's structure or ground state is in some doubt; see the notes after the results.", "values": {"filled_shells": {"Ti 3d": {"electrons_per_atom": 2.8, "centre_eV": -2.24, "lower_mark_eV": -5.0, "upper_mark_eV": -0.2}, "Ir 5d": {"electrons_per_atom": 8.0, "centre_eV": -3.32, "lower_mark_eV": -5.0, "upper_mark_eV": -1.7}, "Pd 4d": {"electrons_per_atom": 9.1, "centre_eV": -4.13, "lower_mark_eV": -5.3, "upper_mark_eV": -2.3}}, "states_at_the_fermi_level_per_eV_per_atom": 0.86, "mean_states_per_eV_per_atom_in_ranges_from_the_fermi_level": {"−1.5 to 0 eV": 0.68, "−0.3 to 0 eV": 0.84, "0 to 0.3 eV": 0.79, "0 to 1.5 eV": 1.07}, "shares_at_the_fermi_level_percent": {"Ti 3d": 68, "Ir 5d": 10, "Pd 4d": 8, "the rest": 14}, "states_at_the_fermi_level_per_eV_per_atom_of_its_element": {"Ti 3d": 1.17, "Ir 5d": 0.35, "Pd 4d": 0.26}}, "structure": {"cell": {"a": 4.082, "c": 3.624}, "sites": [["Ti", "2e", 0, 0.5, 0.5], ["Ir", "1a", 0, 0, 0], ["Pd", "1c", 0.5, 0.5, 0]], "relaxed_in": "r²SCAN", "starting_structure": "a calculated one from the Alexandria database"}, "ground_state": {"method": "r²SCAN", "program": "our DFT code", "energy_above_hull_meV_per_atom": 56, "magnetic_order": "antiferromagnetic"}, "notes_on_the_results": {"notes": ["Within 1.5 eV of the Fermi level the density of states, per eV and atom and averaged over about 0.1 eV, is highest (1.72) at the upper end of that range. Within 1.5 eV of the Fermi level it is lowest (0.48) at −1.45 eV.", "The remaining notes are on the crystal's structure and ground state.", "DFT often gives a metal weak moments that the real one lacks, so this one's may not be real."]}, "run_times": {"this_property": ["Our DFT code, r²SCAN single point with density of states (8 atoms, 405 k-points, 2,304-point k-mesh for the density of states, spin-polarised): 19 s on 16 vCPUs (Intel Xeon)."]}}